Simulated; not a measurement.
{"formula": "KCaAcBr6", "space_group": "P-31c", "property": "Bader charges", "method": {"name": "r²SCAN+rVV10, with Bader's analysis of the density", "program": "our DFT code", "known_error": "In our tests on over 100 crystals, our DFT code's and VASP's mean charges of an element differed by 0.01 e in the median, and by about 0.3 e at most, in perchlorates, where our DFT code's match a calculation with all the electrons."}, "notes": ["A Bader charge is not an oxidation state: in a salt it's usually smaller, and in an alloy it also counts how the atoms share the space.", "Our own script averages the atoms' charges, and gives any maximum of the density on a bond between two like atoms of a non-metal or metalloid to those atoms.", "The values leave out spin–orbit coupling.", "The remaining notes are on the crystal's structure and ground state.", "The gap of a halide in r²SCAN+rVV10 is typically 25 to 35% too narrow, by our tests."], "structure": {"cell": {"a": 7.675, "c": 13.424}, "sites": [["K", "2b", 0, 0, 0], ["Ca", "2c", "1/3", "2/3", 0.25], ["Ac", "2d", "2/3", "1/3", 0.25], ["Br", "12i", 0.0151, 0.3685, 0.127]], "relaxed_in": "r²SCAN+rVV10", "starting_structure": "a calculated one from the Alexandria database"}, "values": {"mean_charges_e": {"K": 0.86, "Ca": 1.56, "Ac": 2.18, "Br": -0.77}, "mean_basin_volumes_Å3": {"K": 22.5, "Ca": 13.7, "Ac": 25.7, "Br": 45.2}}, "ground_state": {"method": "r²SCAN+rVV10", "program": "our DFT code", "energy_above_hull_meV_per_atom": 81, "magnetic_order": "none"}, "notes_on_the_results": {"notes": ["The basins leave out 3% of the cell, where the density is under 0.001 electrons per bohr³."]}, "run_times": {"this_property": ["Our DFT code, r²SCAN+rVV10 single point with Bader charges (18 atoms, 75 k-points): 20 s on 16 vCPUs (Intel Xeon)."]}}